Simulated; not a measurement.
{"formula": "YMgNi4", "space_group": "F-43m", "property": "surface energy and work function", "of": {"face": "(3 1 1)", "terminations": ["Ni, with Y at 0.79 Å beneath it as cut", "Mg, with 3 Ni at 0.26 Å beneath it as cut"]}, "method": {"name": "r²SCAN on a slab", "program": "dft", "known_error": "In our r²SCAN tests on four faces of Fe and Ni, work functions were 0.25 to 1.0 eV too low, and Fe's mean surface energy matched measurement; other magnets' are untested."}, "notes": ["The slab was started in the crystal's magnetic order, and no other was tried at the face.", "The surface stress is rough: in our test on one face of a metal, it went from 0.8 to 1.9 N/m with the mesh and the thickness.", "The cut breaks 20.0 Y–Ni (2.88 Å), 17.5 Mg–Ni (2.88 Å), 17.5 Ni–Ni (2.43 to 2.48 Å) and 7.5 Y–Mg (3.01 Å) bonds per nm², for the two new faces together.", "The slab's two sides differ, so its energy and stress are their means, and any pair of numbers is in the order of the terminations.", "The slab is bare and stoichiometric. A learned potential (PET-OMat) chose its cut and starting positions, from which r²SCAN relaxed it, with its middle held. A reconstruction may have been missed, and no other thickness was tried."], "caution": "The crystal's structure or ground state is in some doubt; see the notes after the results.", "structure": {"cell": {"a": 6.944}, "sites": [["Y", "4a", 0, 0, 0], ["Mg", "4c", 0.25, 0.25, 0.25], ["Ni", "16e", 0.6236, 0.6236, 0.6236]], "relaxed_in": "r²SCAN", "starting_structure": "a calculated one from the Materials Project", "slab": {"atoms": 30, "thickness_A": 10.5, "surface_cell": {"a": 4.91, "b": 8.5, "gamma": 106.8}}}, "values": {"mean_surface_energy_J_per_m2": 1.81, "work_function_eV": [3.66, 3.8], "mean_tensile_surface_stress_averaged_over_directions_N_per_m": 1.7, "outer_atoms_move_out_from_slab_middle_A": [{"Ni": -0.25}, {"Mg": 0.1}]}, "ground_state": {"method": "r²SCAN", "program": "dft", "energy_above_hull_meV_per_atom": 0, "magnetic_order": "ferromagnetic", "kind_of_order_is_decided_in_this_method": false}, "notes_on_the_results": {"notes": ["Another cut of this face gives 1.82 J/m², as the mean of its two sides.", "The remaining notes are on the crystal's structure and ground state.", "The magnetic order is undecided, since the lowest states are too close to rank with confidence. DFT often gives a metal weak moments that the real one lacks, so this one's may not be real."]}, "run_times": {"this_property": ["The learned potential PET-OMat, first guess at the structure, which DFT may not use (6 atoms): 7 s on 4 vCPUs (AMD EPYC).", "The learned potential PET-OMat, screening and relaxations of candidate slabs, 3 runs (at most 96 atoms): from 58 s (1 face) to 2.5 min (7 faces) on 16 vCPUs (AMD EPYC), summing to 4.5 min.", "r²SCAN relaxation in a fixed cell, 8 runs (spin-polarised, cell with vacuum, 4 steps): from 47 s (18 atoms, 64 k-points) to 3.9 min (60 atoms, 20 k-points) on 16 vCPUs, summing to 14 min.", "r²SCAN single point, 12 runs (spin-polarised): from 18 s (18 atoms, 121 k-points, cell with vacuum) to 4.9 min (60 atoms, 42 k-points, cell with vacuum) on 16 vCPUs, summing to 22 min.", "r²SCAN single point, 2 runs (6 atoms, spin-polarised): 2.6 min (2,057 k-points) and 3.1 min (2,299 k-points) on 4 vCPUs (Intel Xeon).", "Together these used 11 vCPU-hours.", "These runs were for 8 cuts of its faces together."]}}